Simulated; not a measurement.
{"material": "amorphous Si₆₅P₁₇B₁₃Y₅ oxide", "family": "silicate glasses and oxynitrides", "design": {"base": "Si", "second": "P", "second_percent": 17, "third": "B", "third_percent": 13, "fourth": "Y", "fourth_percent": 5, "nitrogen": 0}, "nominal_atomic_percent": {"B": 4.34, "O": 66.61, "P": 5.68, "Si": 21.7, "Y": 1.67}, "method": "One cell of this glass, which learned potentials quenched from the melt and DFT then relaxed. One cell's values scatter about the glass's. Springs kept the hot anions from pairing. So fast a quench leaves more disorder than a real glass has, and the composition may really crystallise or unmix. VASP then calculated the cells in r²SCAN+rVV10 at one k-point, without spin. A cell counts as relaxed if no force is over 0.15 eV/Å. A learned potential proposes how the ions follow a strain or a field, and directions in which it slides are pinned. That can leave one cell's modulus a fifth too high. The moduli are Voigt's averages, an upper bound. Neighbours are counted within 1.32 times the cation's usual distance to its three nearest anions, and their means are over the cations. The mean bond length averages each kind of bond's median. The formation energy is from the elements' crystals and molecules, whose runs had their own cutoff and k-meshes, with no correction. The electrons' responses are plain r²SCAN's. The spectrum is of independent electrons on a finer mesh, with the empty bands raised by HSE06's shift. Tauc's line is fitted where α is 30,000 to 200,000 per cm, and no gap is given where it ends well below the cells' lowest transitions. The index is at 633 nm, from ε∞ in a finite field, with that spectrum's dispersion.", "check_against_measurements": {"summary": "Against measurements on dense films and bulk glasses of oxides and oxynitrides, this method's mean error, and its root-mean-square error in a change, were: density 1% low and 5% (45 cases); Young's modulus 18% low and 21% (29 cases); index 1% high and 3% (34 cases); dielectric constant κ 3% low and 37% (76 cases); Tauc gap 13% low and 23% (31 cases, and 1 with no value). Over amorphous materials of all sorts, they were 1% high and 2% for 50 bond lengths, and 1% high and 13% for 53 coordination numbers. No formation energy or thermal conductivity was compared.", "properties": {"density": {"bar": "met", "least_change_taken_as_resolved": "12%"}, "Young's modulus": {"bar": "missed, with an error in a change of 21% (23% among films), against a bar of 11% and 64% for predicting no change", "least_change_taken_as_resolved": "26%"}, "refractive index": {"bar": "missed, with an error in a change of 4.1% among films, against a bar of 3.5% and 19% for predicting no change", "least_change_taken_as_resolved": "7%"}, "dielectric constant κ": {"bar": "missed, with an error in a change of 37% (45% among films), against a bar of 15% and 90% for predicting no change", "least_change_taken_as_resolved": "57%"}, "Tauc gap": {"bar": "missed, with an error in a change of 23%, against a bar of 9% and 39% for predicting no change", "least_change_taken_as_resolved": "26%"}, "mean bond length": {"bar": "missed, with an error in a change of 2.7% among films, against a bar of 2% and 22% for predicting no change", "least_change_taken_as_resolved": "4%"}, "mean coordination number": {"bar": "missed, with an error in a change of 13% (15% among films), against a bar of 10% and 69% for predicting no change", "least_change_taken_as_resolved": "17%"}}}, "atoms_in_the_cell": {"B": 4, "O": 68, "P": 6, "Si": 22, "Y": 2}, "density_g_per_cm3": 2.414, "youngs_modulus_gpa": 53.061, "mean_coordination": 3.912, "mean_bond_length_angstrom": 1.627, "formation_energy_ev_per_atom": -2.822, "static_dielectric_constant": 4.4, "refractive_index": 1.502, "tauc_gap_ev": 6.818, "bulk_modulus_gpa": 34.264, "shear_modulus_gpa": 21.363, "electronic_dielectric_constant": 2.23, "hse06_gap_between_levels_at_gamma_ev": 6.454, "failures": [], "structure_from_the_learned_potential": {"cubic_cell_side_angstrom": 11.298, "positions_angstrom": {"B": [[3.278, 10.625, 9.634], [0.975, 5.574, 3.706], [9.027, 5.883, 5.377], [5.927, 4.321, 6.743]], "O": [[4.899, 1.885, 10.788], [5.675, 5.67, 6.871], [3.362, 1.186, 1.56], [0.599, 6.613, 4.416], [1.282, 6.419, 0.627], [8.455, 8.89, 6.912], [4.797, 3.53, 6.506], [0.593, 1.438, 7.701], [3.782, 10.473, 8.366], [5.971, 3.829, 9.47], [9.186, 8.972, 11.009], [10.095, 5.868, 6.231], [3.406, 1.208, 6.611], [10.61, 2.152, 3.348], [7.165, 3.848, 6.838], [1.852, 1.645, 3.777], [3.248, 7.799, 11.259], [11.263, 0.563, 5.286], [8.73, 0.683, 2.218], [5.038, 3.197, 1.775], [10.081, 8.89, 2.321], [5.876, 8.138, 11.079], [7.969, 7.082, 9.723], [2.064, 11.085, 9.912], [7.925, 6.648, 5.614], [0.262, 4.304, 11.005], [1.575, 3.922, 7.927], [11.243, 0.499, 1.29], [5.99, 1.206, 5.976], [10.214, 8.222, 8.731], [9.146, 5.258, 4.173], [4.17, 10.187, 10.625], [10.997, 8.292, 6.222], [1.343, 4.63, 3.035], [3.922, 8.277, 4.081], [10.384, 6.572, 10.767], [6.846, 11.275, 3.759], [6.62, 2.611, 3.816], [6.195, 8.58, 5.478], [3.971, 7.642, 6.586], [7.566, 9.509, 2.261], [3.468, 5.842, 8.381], [9.872, 2.63, 0.886], [8.169, 7.209, 2.566], [2.732, 10.531, 3.215], [2.138, 8.17, 2.158], [10.238, 3.46, 7.838], [6.796, 5.038, 2.848], [5.058, 1.7, 8.422], [7.524, 3.135, 1.297], [9.385, 11.136, 9.912], [0.928, 8.813, 0.008], [1.692, 10.511, 6.743], [7.343, 9.58, 9.443], [1.141, 6.13, 9.454], [8.697, 4.223, 10.633], [5.591, 7.591, 8.59], [5.983, 0.735, 1.613], [8.641, 8.84, 4.383], [4.152, 10.158, 5.837], [4.516, 9.216, 1.742], [4.424, 1.166, 3.928], [9.179, 4.943, 1.657], [7.224, 1.718, 9.625], [0.494, 3.078, 5.633], [10.493, 10.519, 7.451], [7.505, 10.823, 0.296], [1.344, 6.316, 6.897]], "P": [[0.407, 5.718, 10.757], [8.325, 10.25, 10.494], [8.729, 8.672, 2.822], [5.835, 2.341, 9.616], [1.862, 7.869, 0.667], [8.836, 3.736, 0.722]], "Si": [[7.744, 8.253, 5.607], [4.83, 1.954, 6.835], [6.439, 3.496, 2.496], [8.298, 5.634, 2.851], [0.362, 0.126, 6.783], [3.341, 9.106, 2.846], [0.427, 1.917, 4.487], [3.235, 10.922, 6.92], [4.585, 8.658, 5.506], [3.065, 0.835, 3.132], [4.508, 8.89, 0.169], [5.994, 1.19, 4.354], [7.319, 11.179, 2.118], [9.453, 7.669, 10.037], [10.023, 8.995, 7.307], [10.145, 1.404, 1.989], [6.66, 8.065, 9.666], [0.35, 3.013, 7.283], [4.822, 1.716, 1.102], [1.917, 5.471, 8.143], [4.672, 6.633, 7.633], [0.127, 6.761, 5.975]], "Y": [[0.169, 10.811, 10.786], [8.266, 3.448, 8.613]]}}, "structure_relaxed_by_dft": {"cubic_cell_side_angstrom": 11.328, "positions_angstrom": {"B": [[3.404, 10.677, 9.647], [0.969, 5.592, 3.702], [9.014, 5.872, 5.41], [5.945, 4.364, 6.757]], "O": [[4.947, 1.874, 10.797], [5.647, 5.704, 6.877], [3.386, 1.163, 1.552], [0.582, 6.604, 4.444], [1.25, 6.553, 0.596], [8.462, 8.943, 6.936], [4.834, 3.54, 6.513], [0.606, 1.41, 7.74], [3.879, 10.499, 8.367], [5.989, 3.834, 9.496], [9.125, 8.913, 11.084], [10.104, 5.826, 6.245], [3.441, 1.213, 6.636], [10.659, 2.124, 3.374], [7.201, 3.924, 6.866], [1.885, 1.674, 3.783], [3.19, 7.945, 11.242], [0.034, 0.529, 5.303], [8.762, 0.695, 2.234], [5.038, 3.183, 1.757], [10.118, 8.821, 2.392], [5.86, 8.108, 11.127], [7.956, 7.062, 9.726], [2.198, 11.152, 9.942], [7.948, 6.678, 5.673], [0.296, 4.355, 11.131], [1.577, 3.912, 7.964], [11.268, 0.523, 1.251], [6.021, 1.221, 5.968], [10.196, 8.234, 8.767], [9.093, 5.252, 4.195], [4.311, 10.243, 10.628], [10.982, 8.267, 6.253], [1.337, 4.673, 2.996], [3.908, 8.301, 4.08], [10.393, 6.569, 10.774], [6.857, 11.291, 3.744], [6.644, 2.604, 3.789], [6.19, 8.579, 5.499], [3.958, 7.682, 6.604], [7.629, 9.534, 2.257], [3.452, 5.863, 8.399], [9.891, 2.671, 0.943], [8.141, 7.226, 2.606], [2.737, 10.578, 3.24], [2.113, 8.266, 2.128], [10.278, 3.428, 7.878], [6.768, 5.042, 2.839], [5.113, 1.716, 8.429], [7.525, 3.158, 1.269], [9.429, 11.054, 9.936], [0.871, 8.958, 0.005], [1.742, 10.523, 6.807], [7.334, 9.575, 9.512], [1.122, 6.12, 9.486], [8.755, 4.212, 10.658], [5.575, 7.611, 8.618], [6.012, 0.725, 1.598], [8.628, 8.859, 4.405], [4.172, 10.191, 5.823], [4.507, 9.263, 1.743], [4.445, 1.173, 3.928], [9.15, 4.978, 1.656], [7.269, 1.738, 9.639], [0.508, 3.05, 5.667], [10.563, 10.515, 7.475], [7.564, 10.859, 0.305], [1.308, 6.302, 6.932]], "P": [[0.404, 5.755, 10.809], [8.349, 10.216, 10.55], [8.746, 8.669, 2.853], [5.876, 2.346, 9.632], [1.814, 8.004, 0.636], [8.851, 3.757, 0.731]], "Si": [[7.747, 8.281, 5.641], [4.869, 1.964, 6.843], [6.438, 3.497, 2.476], [8.268, 5.649, 2.864], [0.402, 0.094, 6.808], [3.333, 9.15, 2.85], [0.456, 1.899, 4.505], [3.289, 10.949, 6.937], [4.582, 8.678, 5.507], [3.085, 0.844, 3.133], [4.525, 8.934, 0.169], [6.018, 1.186, 4.343], [7.359, 11.201, 2.105], [9.437, 7.658, 10.068], [10.032, 9.006, 7.34], [10.178, 1.411, 1.998], [6.648, 8.057, 9.708], [0.366, 2.989, 7.317], [4.845, 1.696, 1.081], [1.903, 5.47, 8.178], [4.652, 6.665, 7.652], [0.095, 6.739, 6.0]], "Y": [[0.253, 11.0, 10.718], [8.303, 3.48, 8.629]]}}, "run_times": ["melt and quench on the learned potential PET-MAD-S 1.6 (with VASP's single points, to correct its pressure), 6 runs (101 to 102 atoms): 3,636 to 6,829 s each on 4 vCPUs (AMD EPYC, Intel Xeon).", "r²SCAN+rVV10 relaxation in VASP, 6 runs (101 to 102 atoms): 235 to 1,285 s each on 16 vCPUs (AMD EPYC, Intel Xeon).", "r²SCAN response to a field in VASP, 4 runs (101 to 102 atoms): 732 to 1,963 s each on 16 vCPUs (AMD EPYC, Intel Xeon).", "r²SCAN response to a field in VASP (again, by damped steps, as the Born charges had missed their sum rule), 2 runs (102 atoms): 2,351 to 2,822 s each on 16 vCPUs (AMD EPYC).", "r²SCAN+rVV10 force constants in VASP, 4 runs (101 to 102 atoms): 460 to 791 s each on 16 vCPUs (AMD EPYC, Intel Xeon).", "r²SCAN+rVV10 elastic constants in VASP, 6 runs (101 to 102 atoms): 690 to 1,268 s each on 16 vCPUs (AMD EPYC, Intel Xeon).", "HSE06 levels in VASP, 4 runs (101 to 102 atoms): 195 to 439 s each on 16 vCPUs (AMD EPYC).", "r²SCAN optical spectrum in VASP, 4 runs (101 to 102 atoms): 349 to 876 s each on 16 vCPUs (AMD EPYC, Intel Xeon)."]}